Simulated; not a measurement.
{"formula": "SiC", "crystal": "4H-SiC", "space_group": "P6_3mc", "property": "how much a point defect lowers the lattice thermal conductivity", "of": {"defect": "Cu on C's site", "site": "2a (0, 0, 0.1874)", "charge": 0, "unpaired_electrons": 3, "guest's_distance_from_that_site_in_r²SCAN_Å": 0.02, "masses_amu": {"Cu": 63.5, "C": 12.0}, "1e20_per_cm3_as_percent_of_the_atoms": 0.1}, "series": ["Defects on C's site in 4H-SiC, at a charge of 0, as scatterers of heat", "Cu on C's site in 4H-SiC, at each charge, as a scatterer of heat", "Cu on C's site in different crystals, at a charge of 0, as a scatterer of heat"], "method": {"programs": "VASP 6.6.1 for the forces, phono3py 4.13 for three-phonon scattering and the Boltzmann equation, FourPhonon 1.3 for four-phonon scattering, and our own scripts for the sum over the three lowest branches, isotope scattering (by Tamura's formula), relaxations, force constants and T-matrix", "steps": ["The defect's spin and starting structure were taken from a separate search of ours in VASP, among several structures. By that search's energies in r²SCAN, set against HSE06's band edges, this is its stable charge for Fermi levels from 1.87 to 2.69 eV above the valence-band top, in a gap of 3.14 eV.", "It was relaxed in r²SCAN in supercells of 72 and 256 sites, and from r²SCAN's structure in HSE06 and in PBEsol in 72, each at that method's own lattice constants, with its spin held. Since one k-point can distort a defect in the small supercell, r²SCAN relaxed it there with 3 symmetric ones, and the force that one alone then leaves was taken out of the other two methods' relaxations. Its distances and stretching constants are given for the large supercell in r²SCAN, and for the small one in the other two. ", "In each of those, force constants were calculated for the guest and its first neighbours, and for any far-moved or spin-bearing atoms and their neighbours, by moves of ±0.02 Å, with symmetry used for equivalent atoms. In r²SCAN's small supercell that was done for the nearest 18 atoms, out to about the second neighbours, and every method takes the outer ones' part from there. HSE06 and PBEsol take the change from the small supercell to the large one from r²SCAN. Further out, to about 8 Å, the change in the force constants comes from the defect's strain and the pure crystal's third-order constants.", "Each phonon's rate of scattering is the T-matrix's, which holds to all orders for one defect in an endless crystal (after Mingo and others, 2010). It's averaged over the defect's orientations, multiplied by the concentration, and added to the phonon's other rates. A rate that is given for a frequency is a weighted mean over the phonons within about 12% of it, each scaled to it as the fourth power (or within about 20% and as the square, for the pure crystal's). So near a sharp resonance it can be far from the rate at that very frequency. Mass and bonds interfere, so their separate parts don't add up to the whole. A resonance here is a frequency at which one scattering channel's phase shift rises through an odd multiple of π/2, where that channel scatters as strongly as it can. It may be sharp or very broad, and is counted only if the shift goes on by at least 0.1π before it falls back. The shifts are found with the crystal's spectrum smoothed over about 0.2% of its highest frequency, so a resonance that needs a sharper feature of that spectrum, such as a flat band's edge, isn't counted. In 200 tests on coarser grids of frequencies and wavevectors, 96% gave the same result within 3%. In the others the lowest resonance moved by up to 60%, or was found on only one grid.", "The pure crystal was relaxed in each method, at 0 K and with no thermal expansion. HSE06's was relaxed in r²SCAN with the hybrid's change in the forces and stress added, as found in a supercell of 72 atoms.", "Its harmonic force constants come from moving each atom by ±0.02 Å, in r²SCAN in a supercell of 256 atoms. HSE06's and PBEsol's are those, plus the method's own difference from r²SCAN in 72 atoms. Each supercell has one k-point, away from Γ, and a cutoff of 420 eV. The dipoles' long-range part has VASP's Born charges in PBEsol, and the electronic permittivity in r²SCAN from our DFT code. It's multiplied by 1.02 in HSE06 and 0.92 in PBEsol, as fitted to their distant force constants.", "Its third- and fourth-order constants were fitted to the forces in small, randomly shaken supercells, in r²SCAN and in PBEsol. HSE06 has no fit of its own. It takes r²SCAN's, with the third order multiplied by 1.03, the ratio of the two methods' cubic forces in one shaken supercell.", "The conductivity is the lattice's alone, with three-phonon, four-phonon and natural isotope scattering, and is a mean over directions unless one is named. Relaxation times were summed over a mesh of 3,703 wavevectors, except in the three lowest branches, which our own script summed over 6,000 distinct ones that crowd towards Γ. There the three- and four-phonon rates are interpolated, with the three-phonon ones near Γ calculated on meshes two and four times as fine. For longer waves than were calculated, both are taken to fall as the square of the frequency. What the full solution of the Boltzmann equation adds to the relaxation times' result was taken from a mesh of 1,125 wavevectors, and the tunnelling between branches was added."], "known_error": "This method missed our pass mark against measurements at 300 K. For 11 impurities that give few free carriers, r²SCAN's added thermal resistivity is typically off by a factor of 1.6, either way, where the mark was 1.5. The worst three are off by 2.5 to 3, and the conductivity itself typically by 22%. Of 21 pairs of their samples that differ clearly, 15 are in the right order. A twelfth impurity gave no result. The change in the force constants is cut off beyond the nearest atoms, in every method alike. Against r²SCAN's own forces for a frozen sound wave, on ten dopants, that put the bonds' part of the scattering off by about 10% in the middle of the acoustic band, and by a typical factor of 1.5 (2.7 at worst) at the lowest frequencies tested, either way. Against published calculations of 12 defects, r²SCAN's added resistivity is within 40% for nine. For three shallow dopants it's about two to four times smaller than theirs, which we haven't explained."}, "results": {"r²SCAN": {"mean_conductivity_at_300_K_W_per_m_K": {"pure": 412, "1e17 per cm³": 408, "1e18 per cm³": 384, "1e19 per cm³": 305, "1e20 per cm³": 161, "1e21 per cm³": 56.8}, "defects_per_cm3_that_lower_it_by": {"a tenth": 1.8e+18, "half": 5e+19}, "with_1e20_defects_per_cm3": {"fall_at_300_K_percent": 61, "added_thermal_resistivity_at_300_K_m_K_per_kW": 3.8, "conductivity_at_300_K_with_part_of_the_scattering_W_per_m_K": {"the change of mass alone": 205, "the change of the bonds alone": 221}, "other_conductivities_W_per_m_K": {"across c, at 300 K": {"pure": 438, "with_defects": 165}, "along c, at 300 K": {"pure": 360, "with_defects": 154}, "at 200 K": {"pure": 898, "with_defects": 258}, "at 400 K": {"pure": 260, "with_defects": 121}, "at 600 K": {"pure": 150, "with_defects": 84.7}, "with boundaries that limit free paths to 20 nm, at 300 K": {"pure": 32.1, "with_defects": 24.3}, "with boundaries that limit free paths to 100 nm, at 300 K": {"pure": 93.8, "with_defects": 50.4}, "with boundaries that limit free paths to 1000 nm, at 300 K": {"pure": 233, "with_defects": 83.8}}, "below_which_half_of_the_heat_is_carried_by_relaxation_times_at_300_K": {"frequency_THz": {"pure": 5.1}, "free_path_nm": {"pure": 700}}, "mean_scattering_rates_of_phonons_at_300_K_per_ns": {"2 THz": {"by_the_defects": 0.65, "by_their_mass_alone": 0.27, "by_their_bonds_alone": 0.19, "in_the_pure_crystal": 1.9}, "3 THz": {"by_the_defects": 8.3, "by_their_mass_alone": 1.7, "by_their_bonds_alone": 1.1, "in_the_pure_crystal": 6.6}, "4 THz": {"by_the_defects": 380, "by_their_mass_alone": 7.2, "by_their_bonds_alone": 4.8, "in_the_pure_crystal": 6.6}, "6 THz": {"by_the_defects": 67, "by_their_mass_alone": 110, "by_their_bonds_alone": 210, "in_the_pure_crystal": 22}, "8 THz": {"by_the_defects": 97, "by_their_mass_alone": 130, "by_their_bonds_alone": 120, "in_the_pure_crystal": 30}, "12 THz": {"by_the_defects": 120, "by_their_mass_alone": 57, "by_their_bonds_alone": 110, "in_the_pure_crystal": 100}}}, "lowest_resonance": {"frequency_THz": 4.2}, "the_guest's_neighbours": [{"to": "4 Si", "distance_Å": 2.11, "stretching_constant_eV_per_Å2": 12.9}], "C's_neighbours_in_the_pure_crystal": [{"to": "4 Si", "distance_Å": 1.89, "stretching_constant_eV_per_Å2": 10.1}], "principal_stiffnesses_against_moving_that_atom_alone_eV_per_Å2": {"Cu": [19.3, 19.3, 19.4], "C in the pure crystal": [25.3, 25.3, 25.5]}}, "HSE06": {"mean_conductivity_at_300_K_W_per_m_K": {"pure": 454, "1e17 per cm³": 448, "1e18 per cm³": 419, "1e19 per cm³": 328, "1e20 per cm³": 165, "1e21 per cm³": 56.2}, "defects_per_cm3_that_lower_it_by": {"a tenth": 1.5e+18, "half": 4.3e+19}, "with_1e20_defects_per_cm3": {"fall_at_300_K_percent": 64, "added_thermal_resistivity_at_300_K_m_K_per_kW": 3.8, "conductivity_at_300_K_with_part_of_the_scattering_W_per_m_K": {"the change of mass alone": 217, "the change of the bonds alone": 220}, "other_conductivities_W_per_m_K": {"across c, at 300 K": {"pure": 482, "with_defects": 169}, "along c, at 300 K": {"pure": 396, "with_defects": 157}, "at 200 K": {"pure": 973, "with_defects": 256}, "at 400 K": {"pure": 287, "with_defects": 127}, "at 600 K": {"pure": 165, "with_defects": 89.6}, "with boundaries that limit free paths to 20 nm, at 300 K": {"pure": 33.0, "with_defects": 24.8}, "with boundaries that limit free paths to 100 nm, at 300 K": {"pure": 98.2, "with_defects": 51.7}, "with boundaries that limit free paths to 1000 nm, at 300 K": {"pure": 251, "with_defects": 85.7}}, "below_which_half_of_the_heat_is_carried_by_relaxation_times_at_300_K": {"frequency_THz": {"pure": 5.1}, "free_path_nm": {"pure": 820}}, "mean_scattering_rates_of_phonons_at_300_K_per_ns": {"2 THz": {"by_the_defects": 0.78, "by_their_mass_alone": 0.27, "by_their_bonds_alone": 0.23, "in_the_pure_crystal": 1.8}, "3 THz": {"by_the_defects": 13, "by_their_mass_alone": 1.7, "by_their_bonds_alone": 1.4, "in_the_pure_crystal": 6.0}, "4 THz": {"by_the_defects": 620, "by_their_mass_alone": 7.2, "by_their_bonds_alone": 7.1, "in_the_pure_crystal": 5.9}, "6 THz": {"by_the_defects": 58, "by_their_mass_alone": 110, "by_their_bonds_alone": 290, "in_the_pure_crystal": 20}, "8 THz": {"by_the_defects": 100, "by_their_mass_alone": 120, "by_their_bonds_alone": 110, "in_the_pure_crystal": 30}, "12 THz": {"by_the_defects": 130, "by_their_mass_alone": 56, "by_their_bonds_alone": 110, "in_the_pure_crystal": 91}}}, "lowest_resonance": {"frequency_THz": 3.9}, "the_guest's_neighbours": [{"to": "4 Si", "distance_Å": 2.11, "stretching_constant_eV_per_Å2": 12.9}], "C's_neighbours_in_the_pure_crystal": [{"to": "4 Si", "distance_Å": 1.88, "stretching_constant_eV_per_Å2": 10.6}], "principal_stiffnesses_against_moving_that_atom_alone_eV_per_Å2": {"Cu": [18.0, 18.0, 18.5], "C in the pure crystal": [26.1, 26.1, 26.2]}}, "PBEsol": {"mean_conductivity_at_300_K_W_per_m_K": {"pure": 415, "1e17 per cm³": 409, "1e18 per cm³": 382, "1e19 per cm³": 296, "1e20 per cm³": 150, "1e21 per cm³": 51.6}, "defects_per_cm3_that_lower_it_by": {"a tenth": 1.4e+18, "half": 4.1e+19}, "with_1e20_defects_per_cm3": {"fall_at_300_K_percent": 64, "added_thermal_resistivity_at_300_K_m_K_per_kW": 4.3, "conductivity_at_300_K_with_part_of_the_scattering_W_per_m_K": {"the change of mass alone": 200, "the change of the bonds alone": 198}, "other_conductivities_W_per_m_K": {"across c, at 300 K": {"pure": 440, "with_defects": 153}, "along c, at 300 K": {"pure": 363, "with_defects": 143}, "at 200 K": {"pure": 888, "with_defects": 231}, "at 400 K": {"pure": 262, "with_defects": 114}, "at 600 K": {"pure": 151, "with_defects": 80.8}, "with boundaries that limit free paths to 20 nm, at 300 K": {"pure": 31.6, "with_defects": 23.6}, "with boundaries that limit free paths to 100 nm, at 300 K": {"pure": 92.0, "with_defects": 48.4}, "with boundaries that limit free paths to 1000 nm, at 300 K": {"pure": 230, "with_defects": 79.3}}, "below_which_half_of_the_heat_is_carried_by_relaxation_times_at_300_K": {"frequency_THz": {"pure": 4.9}, "free_path_nm": {"pure": 850}}, "mean_scattering_rates_of_phonons_at_300_K_per_ns": {"2 THz": {"by_the_defects": 0.98, "by_their_mass_alone": 0.32, "by_their_bonds_alone": 0.3, "in_the_pure_crystal": 2.2}, "3 THz": {"by_the_defects": 19, "by_their_mass_alone": 2.0, "by_their_bonds_alone": 1.9, "in_the_pure_crystal": 6.0}, "4 THz": {"by_the_defects": 570, "by_their_mass_alone": 9.1, "by_their_bonds_alone": 9.9, "in_the_pure_crystal": 5.8}, "6 THz": {"by_the_defects": 58, "by_their_mass_alone": 140, "by_their_bonds_alone": 250, "in_the_pure_crystal": 23}, "8 THz": {"by_the_defects": 120, "by_their_mass_alone": 92, "by_their_bonds_alone": 120, "in_the_pure_crystal": 35}, "12 THz": {"by_the_defects": 120, "by_their_mass_alone": 55, "by_their_bonds_alone": 110, "in_the_pure_crystal": 100}}}, "lowest_resonance": {"frequency_THz": 3.8}, "the_guest's_neighbours": [{"to": "4 Si", "distance_Å": 2.12, "stretching_constant_eV_per_Å2": 12.5}], "C's_neighbours_in_the_pure_crystal": [{"to": "4 Si", "distance_Å": 1.89, "stretching_constant_eV_per_Å2": 10.2}], "principal_stiffnesses_against_moving_that_atom_alone_eV_per_Å2": {"Cu": [17.5, 17.7, 17.8], "C in the pure crystal": [24.3, 24.3, 24.3]}}}, "agreement": "At 300 K, 1e20 of these defects per cm³ lower the mean conductivity by 61% in r²SCAN, 64% in HSE06 and 64% in PBEsol. So the methods agree closely on the added resistivity, whose largest value is 1.13 times the smallest. Beside that of the C that it replaces, the guest's mean stiffness is 24% lower in r²SCAN, 30% lower in HSE06 and 27% lower in PBEsol. In every method the changes of mass and of the bonds scatter about equally. The lowest resonance is at 4.2 THz in r²SCAN, 3.9 THz in HSE06 and 3.8 THz in PBEsol.", "structure": {"host": {"cell_in_Å": {"r²SCAN": {"a": 3.076, "c": 10.071}, "HSE06": {"a": 3.069, "c": 10.048}, "PBEsol": {"a": 3.079, "c": 10.08}}, "sites_in_r²SCAN": [["Si", "2a", 0.0, 0.0, 0.0], ["Si", "2b", 0.3333, 0.6667, 0.25], ["C", "2a", 0.0, 0.0, 0.1874], ["C", "2b", 0.3333, 0.6667, 0.4381]], "starting_structure": "a calculated one from the Alexandria database"}, "the_guest's_place_in_r²SCAN_as_fractions_of_the_cell": [0.999, 0.0, 0.186], "nearby_atoms_in_r²SCAN_in_Å_from_the_guest_with_x_along_a_and_y_in_the_plane_of_a_and_b": [["Cu", 0.0, 0.0, 0.0], ["Si", 0.0, 1.98, 0.72], ["Si", 1.72, -0.99, 0.72], ["Si", -1.72, -0.99, 0.73], ["Si", 0.0, 0.0, -2.12], ["C", 1.57, 0.91, -2.55], ["C", -1.57, 2.71, 0.02], ["C", 1.57, -2.71, 0.02], ["C", -3.13, 0.01, 0.02], ["C", -1.57, 0.91, -2.55], ["C", -1.56, -2.72, 0.02], ["C", 0.0, -1.82, -2.55], ["Si", 0.0, 0.0, 3.14], ["C", 3.14, 0.0, 0.01], ["C", 1.57, 2.71, 0.01], ["C", 0.0, 1.82, 2.59], ["C", 1.58, -0.91, 2.59], ["C", -1.57, -0.91, 2.59]]}, "notes": {"on all the methods": ["These values are for this defect alone, spread at random, with no clusters or precipitates. The higher concentrations may be far more than the crystal can dissolve.", "Scattering by the defect's spin, or by its hopping between equivalent distortions, is left out.", "In r²SCAN the defect has less symmetry in the small supercell than in the large one. So where HSE06 and PBEsol split neighbours or stiffnesses that are alike in r²SCAN, that's probably their small supercell's doing.", "Spin–orbit coupling is left out.", "In r²SCAN, the added resistivity at 1e20 per cm³ changes by 3.3% without the finest mesh of wavevectors, by relaxation times, and by 3% if the second neighbours' own force constants come from the strain alone.", "In the small supercell, one k-point leaves a force of up to 0.16 eV/Å in r²SCAN on the structure that was relaxed with several. So the defect feels its periodic images strongly there, and the other methods' differences from r²SCAN are less sure.", "The pure crystal's own force constants and scattering rates were calculated once beforehand, in 392 core-hours, which the runs below leave out."]}, "run_times": ["r²SCAN relaxation in VASP, 2 runs (72 to 256 atoms): 1,313 to 4,140 s each on 32 vCPUs (Intel Xeon).", "r²SCAN relaxation in VASP (72 atoms): 486 s on 16 vCPUs (AMD EPYC).", "r²SCAN force constants in VASP, 3 runs (72 atoms): 865 to 2,531 s each on 16 vCPUs (AMD EPYC).", "the change in the force constants, and the supercell's stability, 4 runs: 1 to 2 s each on 4 vCPUs (AMD EPYC, Intel Xeon).", "r²SCAN force constants in VASP, 3 runs (256 atoms): 3,654 to 4,670 s each on 32 vCPUs (AMD EPYC, Intel Xeon).", "the T-matrix, and the Boltzmann equation in phono3py, 3 runs: 247 to 383 s each on 16 vCPUs (Intel Xeon).", "the scattering's phase shifts, for any resonances, 3 runs: 53 to 84 s each on 16 vCPUs (AMD EPYC, Intel Xeon).", "HSE06 relaxation in VASP (72 atoms): 681 s on 16 vCPUs (AMD EPYC).", "HSE06 single point, with the orbitals' phases, in VASP (72 atoms): 308 s on 16 vCPUs (Intel Xeon).", "HSE06 force constants in VASP, 2 runs (72 atoms): 1,922 to 2,825 s each on 16 vCPUs (AMD EPYC, Intel Xeon).", "PBEsol relaxation in VASP (72 atoms): 158 s on 16 vCPUs (AMD EPYC).", "PBEsol force constants in VASP (72 atoms): 819 s on 16 vCPUs (AMD EPYC)."]}